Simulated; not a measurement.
{"formula": "CrNpOS2", "space_group": "C2/m", "property": "orbital make-up of the electronic states", "method": {"name": "r²SCAN, with Löwdin's projections of the states", "program": "our DFT code", "known_error": "In our tests on 61 crystals, our DFT code and VASP agreed within 0.05 eV on a centre and 1 point on a share nine times in ten, but another choice of orbitals often changes a share by 10 to 60% of itself, and typically moves a centre by 0.1 eV, or by 0.3 for an early metal's d and 0.7 for a metal's p."}, "notes": ["Our DFT code projects the states on free atoms' orbitals, made orthogonal by Löwdin's method, and our own script averages over energy, so counts and shares are approximate.", "A shell's centre is the mean energy of the middle 80% of its filled states, over all its element's atoms, and its marks are the means around their 10% and 90% points. Its count includes its share of the bonds, so a formally empty shell has one too.", "What a shell has below the lowest energy that is counted, as in the 2s bands of N, O and F, is left out, so its count can be short.", "Energies are from the Fermi level, and states are counted down to −12 eV. A shell may have gaps between its marks, so its centre is a mean and needn't be a level. Weight in a distant band can pull a mark far out, and the centre too.", "In reality the 5f states of Np are much changed by spin–orbit coupling and by correlation, which are left out, so their figures are only a rough guide.", "Densities of states are of both spins, and are converged to about 5%, except beside narrow peaks and in dips. Those at the Fermi level are averaged over about 0.1 eV, so beside a steep edge they take in its tail.", "The rest of the states lies in shells that aren't named, such as most elements' outer s, or in no orbital, as between the atoms. Most metals' empty p shells aren't projected on, so their neighbours' counts and shares take in part of that weight.", "The d shell of Np is wide enough to take in part of the neighbours' states, so its weight in the filled states and at the Fermi level can be too high.", "The remaining notes are on the crystal's structure and ground state.", "A partly filled 5f shell has several states in r²SCAN, and a calculation can end in one that is up to 0.1 eV per atom above the lowest, with another gap and another ranking of the magnetic orders.", "The ground state's moments on neptunium are the spins alone, without the orbital moments that spin–orbit coupling brings. The real moments on neptunium, and their order, may be quite different, or they may vanish.", "r²SCAN puts the filled 5f levels of neptunium too high and the empty ones too low, which can close a gap, and then makes its magnetic order unreliable.", "r²SCAN can give a metal moments that are too large, or that the real one lacks, and can choose the wrong order."], "caution": "Some of these results are doubtful; see the notes after them.", "structure": {"cell": {"a": 11.417, "b": 3.665, "c": 7.923, "beta": 90.89}, "sites": [["Cr", "2a", 0, 0, 0], ["Cr", "2d", 0, 0.5, 0.5], ["Np", "4i", 0.2341, 0, 0.2898], ["O", "4i", 0.3335, 0, 0.5612], ["S", "4i", 0.0453, 0, 0.6983], ["S", "4i", 0.3619, 0, 0.9678]], "relaxed_in": "r²SCAN", "starting_structure": "a calculated one from the Open Quantum Materials Database"}, "values": {"filled_shells": {"Cr 3d": {"electrons_per_atom": 4.5, "centre_eV": -3.2, "lower_mark_eV": -5.6, "upper_mark_eV": -1.8}, "Np 6d": {"electrons_per_atom": 1.4, "centre_eV": -4.77, "lower_mark_eV": -6.5, "upper_mark_eV": -1.9}, "Np 5f": {"electrons_per_atom": 4.1, "centre_eV": -0.58, "lower_mark_eV": -2.7, "upper_mark_eV": -0.2}, "O 2p": {"electrons_per_atom": 4.7, "centre_eV": -5.18, "lower_mark_eV": -6.5, "upper_mark_eV": -3.1}, "S 3p": {"electrons_per_atom": 4.6, "centre_eV": -4.0, "lower_mark_eV": -6.0, "upper_mark_eV": -2.1}}, "states_at_the_fermi_level_per_eV_per_atom": 0.03, "mean_states_per_eV_per_atom_in_ranges_from_the_fermi_level": {"−1.5 to 0 eV": 0.55, "−0.3 to 0 eV": 0.66, "0 to 0.3 eV": null, "0 to 1.5 eV": 0.45}, "shares_at_the_fermi_level_percent": {"Np 5f": 81, "Cr 3d": 6, "S 3p": 5, "O 2p": 5, "Np 6d": 1, "the rest": 1}, "states_at_the_fermi_level_per_eV_per_atom_of_its_element": {"Cr 3d": 0.009, "Np 6d": 0.002, "Np 5f": 0.12, "O 2p": 0.007, "S 3p": 0.004}}, "ground_state": {"method": "r²SCAN", "program": "our DFT code", "energy_above_hull_meV_per_atom": 0, "magnetic_order": "ferrimagnetic", "kind_of_order_is_decided_in_this_method": false}, "notes_on_the_results": {"notes": ["No mean is given from 0 to 0.3 eV, since so many states lie near the range's far end that the table's steps of 0.05 eV, with a slight error in the Fermi level, could change it by over a tenth.", "Averaged over about 0.1 eV, the curve that gives the ranges' means has 0.076 at its own Fermi level, so the figures at the Fermi level depend much on how the states are smeared and sampled.", "Within 1.5 eV of the Fermi level the density of states, per eV and atom and averaged over about 0.1 eV, is highest (1.69) at −0.60 eV. It stays above half of that from −0.78 to −0.23 eV. Within 1.5 eV of the Fermi level it is lowest (0.007) at −1.00 eV.", "The remaining notes are on the crystal's structure and ground state.", "The magnetic order is undecided, since the lowest states are too close to rank with confidence.", "The ground state's bands, in r²SCAN, touch or overlap only slightly, and that functional can close a real gap."]}, "run_times": {"this_property": ["Our DFT code, r²SCAN single point with density of states (10 atoms, 500 k-points, 3,249-point k-mesh for the density of states, spin-polarised): 84 s on 16 vCPUs (AMD EPYC)."]}}